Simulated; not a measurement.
{"formula": "Ba2YCu5S6", "space_group": "C2/m", "property": "dielectric response", "method": {"name": "r²SCAN perturbation theory, at 0 K", "program": "dft", "known_error": "In our tests against measurements, in r²SCAN, electronic permittivities over 5, in transition metals' compounds, were typically 16% too high (12 crystals), and static ones under 20 in those compounds were 13% off (10, mostly measured at room temperature)."}, "notes": ["In our tests on crystals that have gaps under 1.5 eV and no Pb or Bi, the electronic permittivity was up to 40% off.", "Our six compounds of Cu had electronic permittivities 15 to 38% too high.", "The indices and the reflectance, at normal incidence, hold well below the gap and above the vibrations, and the polarisability is by Clausius and Mossotti's relation. A single permittivity is a mean over directions, and the single index and the reflectance follow from the mean electronic permittivity. The principal indices are listed lowest first, and the birefringence is their spread.", "Tensors have x along a and y in the plane of a and b, and a Born tensor is that of the atom at its site's listed position, with a row for each direction of the field. An element's sites are numbered in the structure's order.", "The listed frequencies are harmonic, at Γ and transverse, with each degenerate set given once. Stability away from Γ wasn't calculated.", "The remaining notes are on the crystal's structure and ground state.", "r²SCAN puts Cu's and Ag's filled d levels too high, so such a compound's gap is typically 0.6 to 1.1 eV too narrow, and can close."], "caution": "Some of these results are doubtful; see the notes after them.", "values": {"static_permittivity": 15.1, "electronic_permittivity": 7.25, "ionic_permittivity": 7.9, "refractive_index": 2.69, "principal_refractive_indices": [2.592, 2.738, 2.742], "birefringence": 0.15, "reflectance_below_the_gap": 0.21, "electronic_polarisability_Å3_per_formula_unit": 45.5, "static_permittivity_tensor": [[14.5, 0, -1.9], [0, 13.9, 0], [-1.9, 0, 17.0]], "electronic_permittivity_tensor": [[6.75, 0, 0.15], [0, 7.49, 0], [0.15, 0, 7.49]], "born_charges_e": [{"site": "Ba", "mean": 3.02, "tensor": [[3.66, 0, 0.16], [0, 2.63, 0], [0.14, 0, 2.79]]}, {"site": "Y", "mean": 3.91, "tensor": [[2.36, 0, -0.12], [0, 4.21, 0], [-0.16, 0, 5.17]]}, {"site": "Cu1", "mean": 0.78, "tensor": [[0.71, 0, -0.01], [0, 0.71, 0], [-0.17, 0, 0.93]]}, {"site": "Cu2", "mean": 0.72, "tensor": [[0.51, 0, 0.04], [0, 0.93, 0], [0.18, 0, 0.72]]}, {"site": "Cu3", "mean": 0.55, "tensor": [[0.45, 0, -0.05], [0, 0.65, 0], [-0.05, 0, 0.55]]}, {"site": "S1", "mean": -2.29, "tensor": [[-1.9, 0, -0.08], [0, -2.17, 0], [-0.34, 0, -2.81]]}, {"site": "S2", "mean": -1.87, "tensor": [[-1.88, 0, -0.14], [0, -1.82, 0], [-0.05, 0, -1.91]]}, {"site": "S3", "mean": -2.48, "tensor": [[-2.36, 0, 0.15], [0, -2.68, 0], [0.28, 0, -2.4]]}], "infrared_active_frequencies_cm-1": [58, 67, 76, 84, 91, 93, 104, 122, 127, 133, 138, 153, 184, 195, 207, 214, 242, 262, 270, 306, 380], "permittivity_that_each_adds": [0.06, 0.11, 0.48, 0.12, 0.98, 0.05, 0.76, 0.34, 0.56, 0.28, 0.09, 0.28, 0.82, 1.68, 0.23, 0.03, 0.34, 0.33, 0.09, 0.2, 0.05], "other_optical_frequencies_cm-1": [61, 65, 79, 82, 91, 94, 101, 115, 123, 182, 200, 203, 219, 250, 265, 268, 315, 337], "highest_polar_longitudinal_frequency_cm-1": 386}, "structure": {"cell": {"a": 13.781, "b": 4.022, "c": 10.189, "beta": 91.82}, "sites": [["Ba", "4i", 0.2597, 0, 0.7712], ["Y", "2a", 0, 0, 0], ["Cu", "2d", 0, 0.5, 0.5], ["Cu", "4i", 0.114, 0, 0.4717], ["Cu", "4i", 0.4697, 0, 0.2486], ["S", "4i", 0.0633, 0, 0.2559], ["S", "4i", 0.3498, 0, 0.427], ["S", "4i", 0.3708, 0, 0.0586]], "relaxed_in": "r²SCAN", "starting_structure": "a guess, made by putting other elements into another crystal's structure, and relaxing or resizing it with learned potentials"}, "ground_state": {"method": "r²SCAN", "program": "dft", "energy_above_hull_meV_per_atom": 5, "magnetic_order": "none"}, "notes_on_the_results": {"notes": ["The k-mesh may be coarse for the vibrations. It wasn't refined further, since a small error in their forces would change the static permittivity by under 4%.", "The least direct gap is only 1.29 eV in r²SCAN, whose gaps are usually too narrow, so the electronic permittivity and the figures that grow with it may be too large. In our tests r²SCAN's ε∞ was 7% above measurement in GaAs, but 29% in Cu₂O, whose band edge has d states.", "Of the 7.90 that the ions add to the mean permittivity, 1.68 comes from the vibration at 195 cm⁻¹ (kinetic energy 69% S and 24% Y), 0.98 from that at 91 cm⁻¹ (57% Cu, 18% Ba and 18% S) and 0.82 from that at 184 cm⁻¹ (52% S and 40% Cu). The lowest vibration that adds 0.1 or more is at 67 cm⁻¹ (59% Cu and 27% Ba), and adds 0.11. The polar vibrations' mean frequency, weighted by what each adds and taken over inverse squares, is 126 cm⁻¹.", "The lowest optical vibration's kinetic energy is 76% Cu and 14% S, and the highest one's 63% S and 37% Cu.", "The structure's symmetry forbids piezoelectricity."]}, "run_times": {"this_property": ["r²SCAN DFPT Γ-point phonons, permittivity and Born charges with their ground state (14 atoms, 96 k-points, further k-points of its own for the field's response): 53 s on 16 vCPUs (AMD EPYC)."]}}